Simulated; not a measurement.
{"formula": "CoPd4Pt4", "space_group": "I4/mmm", "property": "plasma frequency and Fermi velocity", "method": {"name": "r²SCAN", "program": "The DFT code and BoltzTraP2 26.3.1", "known_error": "In our tests on 28 metals, its plasma frequencies missed the measured ones by 13% in the median and were mostly too high, most of all in the magnets Fe and FeSn, at 1.7 and 2.6 times the measured."}, "notes": ["BoltzTraP2 interpolated the bands from 2418 irreducible k-points. The sums over the Fermi surface are at 300 K, without spin–orbit coupling. The plasma frequency is Drude's, unscreened. All electrons are taken to have one mean free path λ, which isn't calculated. Correlations that make electrons heavier are left out.", "These are the figures of the magnetic order that is given, and can change much with that order.", "The remaining notes are on the crystal's structure and ground state.", "r²SCAN puts the magnetic metals Cr, Fe and Co too low in energy beside many of their compounds, so one that has been made can seem unstable, most of all where that element is among its competing phases.", "r²SCAN can give a metal moments that are too large, or that the real one lacks, and can choose the wrong order."], "structure": {"cell": {"a": 8.252, "c": 3.911}, "sites": [["Co", "2a", 0, 0, 0], ["Pd", "8i", 0.3291, 0, 0], ["Pt", "8h", 0.337, 0.337, 0]], "relaxed_in": "r²SCAN", "starting_structure": "a calculated one from the Alexandria database"}, "values": {"plasma_frequency_eV": 5.71, "rms_fermi_velocity_1e5_m_per_s": 4.34, "resistivity_times_mean_free_path_1e-16_ohm_m2": 7.99, "lowest_plasma_frequency_eV": 5.58, "highest_plasma_frequency_eV": 5.78, "resistivity_times_mean_free_path_along_best_axis_1e-16_ohm_m2": 7.94, "resistivity_times_mean_free_path_along_worst_axis_1e-16_ohm_m2": 8.01, "spin_polarisation_of_current_percent": 19}, "ground_state": {"method": "r²SCAN", "program": "dft", "energy_above_hull_meV_per_atom": 18, "magnetic_order": "ferromagnetic"}, "notes_on_the_results": {"notes": ["The plasma frequency is 5.78 eV in the ab plane and 5.58 along c, with a root mean square of 5.71.", "The resistivity times λ is 8.01 × 10⁻¹⁶ Ω m² in the ab plane and 7.94 along c, with a harmonic mean of 7.99.", "The mean plasma frequency is 4.41 eV for the majority spin and 3.63 eV for the minority spin, which add in squares. In these sums the two spins have 0.33 and 0.66 states per eV and atom, with root-mean-square velocities of 5.82 and 3.37 × 10⁵ m/s. With one relaxation time, the current's spin polarisation is 19%, in favour of the majority spin."]}, "run_times": {"this_property": ["r²SCAN single point with band energies, 16 runs (9 atoms, 648 k-points, spin-polarised): from 16 s (bands at 403 k-points) to 36 s (bands at 320 k-points) on 16 vCPUs (AMD EPYC), summing to 7.2 min.", "BoltzTraP2, band interpolation and Boltzmann transport, 5 runs (9 atoms, 17 bands): from 21 s (357 irreducible k-points) to 74 s (2,418 irreducible k-points) on 4 vCPUs (AMD EPYC), summing to 3.0 min.", "Together these used 2.1 vCPU-hours."]}}